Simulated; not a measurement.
{"material": "amorphous SiO₂/largely crystalline HfO₂ with an oxide layer of 75% Ta and 25% Zr", "family": "dipole layers between amorphous silica and largely crystalline hafnia", "design": {"dopant": "Zr", "codopant": "Ta", "share": 75}, "added_cations_1e14_per_cm2": {"Ta": 5.44, "Zr": 1.81}, "method": "Learned potentials made this structure. NEP89 quenched the two films, and PET-MAD relaxed them, and then, with every mass set to 25 u, melted the middle of the stack at 5000 K, held it at 3200 K for 4.5 ps, cooled it to 1400 K in 9 ps and then to 100 K, and relaxed it. r²SCAN at 500 eV (PAW, Γ point, dipole correction) then relaxed it for up to 12 steps, towards 0.12 eV/Å. Atoms tagged 0 stayed where the potentials put them, and those tagged 2 moved as one body. The undoped stacks' and crystalline oxides' values were calculated beforehand in the DFT code, with the same PAW files. A threshold shift is the vacuum step of a blank, which is the same stack with a layer of HfO₂, less this stack's.", "check_against_measurements": "This method missed its check: for six elements, differences between mean shifts were 0.32 V off, where 0.25 was allowed and predicting no change gives 0.44. That supports a large change's direction, and not its size. The other quantities are unchecked. No measured shift was compared for Zr.", "limits": "There is no silicon channel, gate metal or fixed charge, and the layer was put at the interface by hand. The potentials have no explicit long-range electrostatics. PET-MAD's energies favour large dipoles more than r²SCAN's do, so it probably exaggerates differences between layers. The slab's free faces can set its gap. The melt's height is fixed by an assumed volume for each oxide, which the added thickness mostly repeats.", "note": "This is one small glass. Its step scatters from glass to glass by 0.6 to 1.2 V, depending on the layer, so only the mean of many is a prediction. A state's shares are as the DFT code divides it among the atoms, and another division would give other shares.", "zero_of_the_shifts": "The blank only adds HfO₂ to HfO₂, which should shift nothing, yet its vacuum step lies 0.26 ± 0.05 V from that of the stack with no layer, for an unknown cause. So the zero of these shifts is unsure by about that much, and those from the blank were mostly more negative than the measured ones. This layer's mean shift is negative from the blank and positive from the stack with no layer, so the calculation doesn't show which way it moves a threshold.", "threshold_shift_of_all_cells_V": {"mean": -0.092, "standard_error": 0.071, "cells": 126, "mean_from_the_stack_with_no_layer": 0.18}, "r2SCAN": {"vacuum_step_hafnia_less_silica_eV": -0.345, "slab_gap_eV": 3.563, "highest_filled_state_shares": {"O": 0.95, "Si": 0.0, "Hf": 0.05, "Ta": 0.0, "Zr": 0.0}, "lowest_empty_state_shares": {"O": 0.35, "Si": 0.01, "Hf": 0.06, "Ta": 0.5, "Zr": 0.08}, "threshold_shift_V": -1.05, "largest_force_left_eV_per_angstrom": 0.083, "dopants": {"Ta": {"effective_coordination_number": 4.53, "oxygen_bond_angstrom": 1.905, "share_of_its_oxygens_on_Si": 0.19, "share_of_its_oxygens_on_Hf": 0.58}, "Zr": {"effective_coordination_number": 5.08, "oxygen_bond_angstrom": 2.056, "share_of_its_oxygens_on_Si": 0.3, "share_of_its_oxygens_on_Hf": 0.3}}, "Si_O_Si_bridges": 43, "oxygens_on_one_Si": 10, "O_O_bonds": 0}, "structure_from_the_learned_potentials": {"cell_angstrom": [10.5, 10.5, 30.0], "elements": "O O Si O Si O O O O O Si Si O O O O O O O Si O O Si O O O O O Si O O O O Si O Si O Si O O Si O O O Si O O O Si O Si Si Si Si Si O O O O O O O O O Si Si Si Si O Si O Si O O O Hf O O O O O O O Hf Hf O O O O O Hf Hf O O O O O O Hf Hf O O Hf O Hf O O Hf Hf O Hf Hf O O Hf O Hf O O Hf O O O O O O Hf O Hf O O Hf O O O Hf O Hf Hf O O Hf Hf O O O Ta Ta O Ta O O Ta O O O O Ta O Zr O Ta O O O O Zr O O O O", "tags": "111011001000011111000100110010101011101010011011010000000011000001111111212212121112222111212211112111111221122112221222212122221122111211222112111111111111111111111111111", "positions_angstrom": [[2.673, 0.272, 12.867], [10.211, 4.601, 9.666], [1.306, 0.643, 9.47], [2.556, 7.418, 8.887], [2.918, 1.578, 11.907], [8.44, 0.333, 13.023], [2.048, 0.667, 8.06], [3.734, 3.728, 6.126], [1.241, 9.605, 10.02], [0.396, 8.59, 7.842], [4.088, 7.032, 8.537], [5.14, 9.681, 7.008], [4.251, 5.845, 7.449], [7.222, 6.914, 16.852], [6.851, 2.297, 13.159], [0.785, 1.036, 17.161], [0.269, 7.16, 10.151], [0.827, 5.238, 11.987], [7.866, 5.01, 7.737], [4.957, 4.532, 6.811], [5.914, 10.472, 8.209], [10.37, 1.405, 9.374], [1.022, 4.642, 8.7], [4.654, 8.32, 7.747], [8.273, 10.443, 9.438], [6.202, 9.142, 10.353], [7.579, 8.41, 8.038], [7.849, 2.363, 8.477], [8.003, 3.829, 17.071], [9.134, 9.117, 5.966], [0.46, 8.624, 17.214], [1.551, 3.405, 7.788], [7.086, 4.499, 10.03], [1.189, 8.236, 9.19], [9.401, 2.883, 13.283], [10.252, 5.759, 10.841], [4.583, 8.483, 12.277], [7.139, 3.821, 8.557], [2.212, 3.034, 12.186], [9.204, 5.132, 5.594], [2.244, 4.531, 11.541], [6.347, 9.361, 5.932], [3.873, 10.435, 6.334], [2.227, 4.723, 9.884], [5.51, 7.888, 11.076], [7.524, 7.031, 5.851], [6.782, 6.986, 11.477], [2.382, 1.323, 10.424], [2.306, 0.413, 6.476], [4.533, 1.799, 11.942], [7.704, 5.474, 6.189], [7.001, 9.549, 9.032], [0.225, 5.644, 5.982], [2.143, 3.384, 6.246], [7.676, 8.526, 6.413], [5.615, 3.677, 8.028], [6.231, 4.824, 5.782], [2.024, 1.841, 5.743], [4.78, 6.912, 9.981], [7.382, 10.32, 15.896], [0.423, 7.21, 5.526], [0.58, 5.734, 7.576], [1.295, 9.807, 5.811], [1.266, 4.502, 5.417], [0.193, 8.676, 6.251], [4.794, 4.901, 13.204], [7.213, 5.434, 11.331], [8.746, 1.472, 9.552], [8.83, 5.604, 11.621], [8.317, 1.933, 12.614], [4.61, 3.473, 13.944], [5.279, 2.115, 13.356], [9.248, 6.941, 22.748], [7.941, 2.24, 17.334], [7.498, 9.693, 24.522], [5.75, 8.404, 24.142], [0.706, 3.6, 18.18], [2.252, 4.421, 22.558], [4.135, 0.397, 20.787], [4.002, 2.011, 24.58], [4.715, 9.0, 15.156], [9.367, 6.514, 18.944], [7.877, 5.333, 14.309], [9.254, 3.162, 24.146], [0.499, 0.577, 23.047], [5.756, 4.412, 22.561], [0.503, 2.011, 24.575], [2.137, 0.527, 19.119], [0.453, 0.296, 20.952], [3.752, 10.378, 17.412], [9.248, 8.405, 24.14], [9.268, 9.535, 20.503], [3.995, 9.695, 24.516], [7.499, 7.253, 24.568], [1.12, 2.777, 20.64], [1.102, 6.301, 16.623], [5.974, 0.158, 18.744], [7.672, 8.333, 20.177], [7.5, 5.822, 23.042], [7.53, 1.57, 19.173], [7.459, 0.322, 20.924], [0.525, 5.522, 20.799], [5.837, 9.388, 20.418], [9.046, 2.7, 19.967], [2.225, 9.533, 20.51], [3.997, 7.255, 24.568], [4.0, 4.45, 24.514], [2.225, 4.341, 20.395], [0.307, 1.733, 19.197], [0.495, 9.696, 24.512], [3.998, 5.824, 23.042], [7.244, 6.626, 18.936], [7.591, 5.689, 20.832], [7.504, 2.009, 24.583], [4.0, 0.577, 23.054], [0.501, 4.452, 24.509], [3.936, 6.926, 19.412], [5.754, 9.663, 22.563], [2.25, 6.943, 22.744], [5.754, 3.159, 24.148], [2.252, 1.691, 22.76], [5.35, 5.527, 18.659], [5.749, 6.937, 22.751], [0.471, 8.384, 20.252], [2.247, 9.667, 22.558], [9.252, 4.416, 22.558], [2.253, 3.163, 24.144], [5.753, 1.688, 22.766], [0.848, 7.785, 15.153], [5.612, 7.954, 18.949], [9.25, 1.691, 22.762], [7.501, 0.574, 23.055], [9.247, 4.246, 16.171], [3.784, 5.644, 20.921], [3.968, 8.384, 20.822], [2.249, 8.407, 24.137], [10.296, 6.503, 14.206], [4.163, 1.302, 18.959], [0.499, 5.826, 23.036], [7.504, 4.449, 24.516], [9.244, 9.666, 22.561], [9.204, 4.694, 20.309], [0.701, 7.13, 18.636], [0.5, 7.256, 24.564], [6.5, 4.292, 16.464], [6.146, 4.738, 12.326], [5.052, 3.862, 17.736], [6.759, 6.462, 15.109], [5.04, 6.023, 14.368], [1.661, 4.494, 16.838], [4.903, 2.036, 16.986], [9.937, 9.192, 14.807], [8.234, 9.622, 14.436], [2.256, 5.752, 18.783], [3.548, 4.448, 16.704], [7.275, 8.043, 14.145], [2.509, 8.383, 18.715], [3.497, 9.214, 13.745], [2.333, 7.786, 13.758], [9.86, 4.569, 14.293], [3.423, 3.207, 19.034], [1.81, 10.038, 17.22], [8.405, 2.044, 11.013], [7.965, 4.591, 18.513], [1.177, 3.976, 15.157], [2.151, 9.628, 15.405], [5.375, 0.178, 16.204], [9.239, 0.282, 18.954], [5.004, 0.885, 14.364], [5.848, 2.743, 19.229], [3.538, 5.254, 12.224]]}, "structure_after_r2SCAN": {"cell_angstrom": [10.5, 10.5, 30.0], "elements": "O O Si O Si O O O O O Si Si O O O O O O O Si O O Si O O O O O Si O O O O Si O Si O Si O O Si O O O Si O O O Si O Si Si Si Si Si O O O O O O O O O Si Si Si Si O Si O Si O O O Hf O O O O O O O Hf Hf O O O O O Hf Hf O O O O O O Hf Hf O O Hf O Hf O O Hf Hf O Hf Hf O O Hf O Hf O O Hf O O O O O O Hf O Hf O O Hf O O O Hf O Hf Hf O O Hf Hf O O O Ta Ta O Ta O O Ta O O O O Ta O Zr O Ta O O O O Zr O O O O", "tags": "111011001000011111000100110010101011101010011011010000000011000001111111212212121112222111212211112111111221122112221222212122221122111211222112111111111111111111111111111", "positions_angstrom": [[2.741, 0.302, 12.799], [10.222, 4.586, 9.667], [1.304, 0.647, 9.468], [2.556, 7.418, 8.887], [2.954, 1.605, 11.859], [8.644, 0.392, 12.923], [2.048, 0.667, 8.06], [3.734, 3.728, 6.126], [1.242, 9.61, 10.014], [0.396, 8.59, 7.842], [4.088, 7.032, 8.537], [5.14, 9.681, 7.008], [4.251, 5.845, 7.449], [7.472, 7.055, 16.707], [6.889, 2.206, 13.167], [1.03, 1.214, 17.07], [0.275, 7.161, 10.137], [0.858, 5.246, 11.977], [7.866, 5.01, 7.737], [4.957, 4.532, 6.811], [5.914, 10.472, 8.209], [10.366, 1.401, 9.362], [1.022, 4.642, 8.7], [4.654, 8.32, 7.747], [8.262, 10.457, 9.446], [6.247, 9.11, 10.352], [7.579, 8.41, 8.038], [7.849, 2.363, 8.477], [8.236, 4.022, 16.927], [9.134, 9.117, 5.966], [0.675, 8.786, 17.181], [1.551, 3.405, 7.788], [7.112, 4.505, 10.018], [1.189, 8.236, 9.19], [9.41, 3.004, 13.24], [10.278, 5.76, 10.823], [4.677, 8.527, 12.276], [7.139, 3.821, 8.557], [2.234, 3.05, 12.163], [9.204, 5.132, 5.594], [2.294, 4.546, 11.535], [6.347, 9.361, 5.932], [3.873, 10.435, 6.334], [2.234, 4.749, 9.878], [5.54, 7.871, 11.078], [7.524, 7.031, 5.851], [6.778, 6.937, 11.495], [2.381, 1.362, 10.39], [2.306, 0.413, 6.476], [4.569, 1.868, 11.858], [7.704, 5.474, 6.189], [7.001, 9.549, 9.032], [0.225, 5.644, 5.982], [2.143, 3.384, 6.246], [7.676, 8.526, 6.413], [5.615, 3.677, 8.028], [6.231, 4.824, 5.782], [2.024, 1.841, 5.743], [4.789, 6.916, 9.976], [7.551, 10.467, 15.766], [0.423, 7.21, 5.526], [0.58, 5.734, 7.576], [1.295, 9.807, 5.811], [1.266, 4.502, 5.417], [0.193, 8.676, 6.251], [4.864, 4.888, 13.201], [7.247, 5.403, 11.341], [8.744, 1.483, 9.555], [8.868, 5.612, 11.602], [8.379, 1.984, 12.594], [4.667, 3.454, 13.932], [5.303, 2.101, 13.294], [9.546, 7.165, 22.6], [8.195, 2.43, 17.171], [7.796, 9.918, 24.374], [6.049, 8.629, 23.994], [0.921, 3.784, 18.033], [2.551, 4.645, 22.41], [4.419, 0.595, 20.65], [4.3, 2.235, 24.433], [4.922, 9.019, 15.159], [9.626, 6.674, 18.8], [8.029, 5.469, 14.16], [9.552, 3.386, 23.998], [0.798, 0.801, 22.9], [6.054, 4.637, 22.414], [0.802, 2.235, 24.427], [2.393, 0.719, 19.016], [0.722, 0.516, 20.806], [3.977, 10.503, 17.347], [9.547, 8.63, 23.992], [9.537, 9.738, 20.37], [4.294, 9.919, 24.368], [7.798, 7.477, 24.421], [1.294, 3.06, 20.522], [1.317, 6.468, 16.543], [6.231, 0.321, 18.592], [7.967, 8.522, 20.036], [7.798, 6.046, 22.894], [7.794, 1.743, 19.001], [7.736, 0.52, 20.769], [0.828, 5.78, 20.609], [6.13, 9.569, 20.284], [9.272, 2.881, 19.818], [2.505, 9.714, 20.388], [4.295, 7.479, 24.42], [4.298, 4.674, 24.366], [2.515, 4.544, 20.267], [0.553, 1.929, 19.091], [0.794, 9.92, 24.365], [4.296, 6.048, 22.894], [7.524, 6.796, 18.799], [7.89, 5.868, 20.684], [7.802, 2.233, 24.435], [4.299, 0.801, 22.906], [0.8, 4.676, 24.362], [4.22, 7.113, 19.261], [6.052, 9.888, 22.416], [2.549, 7.168, 22.596], [6.052, 3.383, 24.001], [2.551, 1.915, 22.612], [5.594, 5.699, 18.467], [6.048, 7.161, 22.604], [0.737, 8.586, 20.148], [2.546, 9.891, 22.41], [9.55, 4.64, 22.411], [2.551, 3.387, 23.996], [6.051, 1.912, 22.619], [1.005, 7.93, 15.101], [5.906, 8.126, 18.824], [9.549, 1.916, 22.614], [7.8, 0.798, 22.907], [9.473, 4.468, 16.03], [4.081, 5.853, 20.772], [4.257, 8.587, 20.67], [2.547, 8.631, 23.99], [10.442, 6.68, 14.126], [4.415, 1.47, 18.831], [0.797, 6.05, 22.888], [7.803, 4.674, 24.369], [9.542, 9.891, 22.414], [9.502, 4.867, 20.169], [0.974, 7.262, 18.593], [0.799, 7.48, 24.416], [6.728, 4.47, 16.31], [6.203, 4.652, 12.312], [5.282, 4.015, 17.603], [6.907, 6.555, 15.007], [5.17, 6.048, 14.302], [1.865, 4.656, 16.679], [5.153, 2.166, 16.832], [10.114, 9.348, 14.803], [8.415, 9.702, 14.349], [2.558, 5.908, 18.637], [3.75, 4.541, 16.574], [7.437, 8.139, 14.032], [2.755, 8.552, 18.604], [3.68, 9.333, 13.761], [2.513, 7.893, 13.768], [10.029, 4.73, 14.13], [3.678, 3.374, 18.924], [2.016, 10.192, 17.154], [8.411, 2.116, 10.988], [8.208, 4.766, 18.377], [1.372, 4.173, 14.987], [2.366, 9.796, 15.346], [5.567, 0.265, 16.135], [9.498, 0.48, 18.81], [4.965, 0.828, 14.247], [6.089, 2.909, 19.061], [3.596, 5.247, 12.22]]}, "run_times": ["melt and quench of 2 cells with the learned potential PET-MAD, 64 runs (171 atoms): 2,105 to 7,622 s each on 4 vCPUs (AMD EPYC, Intel Xeon).", "r²SCAN relaxation, 127 runs (171 atoms): 131 to 678 s each on 16 vCPUs (AMD EPYC, Intel Xeon).", "HSE06 single point, 4 runs (171 atoms): 549 to 724 s each on 16 vCPUs (AMD EPYC)."]}